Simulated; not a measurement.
{"formula": "CsZn2(BO3)Cl2", "space_group": "R32", "property": "Seebeck coefficient against doping and temperature", "of": {"carriers": "holes"}, "method": {"name": "Boltzmann equation at a constant relaxation time, on HSE06's bands with spin–orbit coupling, as our own script fitted them to its levels and r²SCAN's", "program": "The DFT code and BoltzTraP2 26.3.1", "known_error": "In our only tests with gaps over 1 eV in r²SCAN, on three oxides and TiCoSb, whose gaps reach 2.2 eV, it fell short of all 14 measured coefficients, typically by a third. Our checks add no k-points between the lines that a note describes, so a value can occasionally be off by several times what they show, above all where many bands cross near an edge, as in a supercell."}, "notes": ["Each mass is that of one parabolic band with as many holes and the same conductivity or Seebeck coefficient.", "While one sign of carrier conducts, the coefficient depends on how the relaxation time changes with energy, and not on its length. The second set of values has scattering in proportion to the density of states, which in doped crystals missed measurements by more, nearly always falling short, and sometimes had the wrong sign.", "The highest power factor is sought among the dopings of 10¹⁷ to 10²¹ per cm³ that give the coefficient the carriers' own sign, and leave the Fermi level within 0.5 eV of the gap.", "Doping only moves the Fermi level in the static crystal's bands, which is crude at 10²¹ per cm³. Phonon drag and polarons are left out, and whether the crystal can be so doped or so heated isn't calculated.", "The remaining notes are on the crystal's structure and ground state.", "The gap in r²SCAN is typically 20 to 30% too narrow, by our tests."], "caution": "Some of these results are doubtful; see the notes after them.", "values": {"net_doping_per_cm3": [1e+18, 1e+19, 1e+20, 1e+21], "seebeck_coefficient_microvolt_per_K": {"300 K": [670, 471, 274, 90], "600 K": [729, 531, 333, 136], "900 K": [763, 564, 366, 168]}, "seebeck_coefficient_with_scattering_by_density_of_states_microvolt_per_K": {"300 K": [652, 453, 255, 64], "600 K": [708, 510, 311, 116], "900 K": [742, 543, 345, 147]}, "seebeck_coefficient_by_axis_microvolt_per_K": {"a": {"300 K": [670, 471, 274, 89], "600 K": [729, 530, 332, 135], "900 K": [760, 562, 363, 164]}, "c": {"300 K": [null, null, null, null], "600 K": [null, null, null, null], "900 K": [970, 772, 574, 378]}}, "conductivity_over_relaxation_time_1e18_per_ohm_m_s": {"300 K": [0.012, 0.12, 1.2, 11], "600 K": [0.0099, 0.099, 0.98, 8.7], "900 K": [0.0078, 0.078, 0.77, 6.8]}, "conductivity_over_relaxation_time_by_axis_1e18_per_ohm_m_s": {"a": {"300 K": [0.018, 0.18, 1.8, 16], "600 K": [0.015, 0.15, 1.5, 13], "900 K": [0.011, 0.11, 1.1, 10]}, "c": {"300 K": [null, null, null, null], "600 K": [null, null, null, null], "900 K": [0.00032, 0.0032, 0.032, 0.38]}}, "fermi_level_below_the_valence_band_top_eV": {"300 K": [-0.15, -0.09, -0.03, 0.07], "600 K": [-0.34, -0.22, -0.1, 0.04], "900 K": [-0.56, -0.38, -0.2, 0.0]}, "conductivity_mass_in_electron_masses": {"300 K": [2.3, 2.3, 2.3, 2.7], "600 K": [2.8, 2.8, 2.9, 3.3], "900 K": [3.6, 3.6, 3.7, 4.1]}, "seebeck_mass_in_electron_masses": {"300 K": [3.9, 3.9, 3.8, 3.2], "600 K": [3.1, 3.1, 3.1, 2.7], "900 K": [2.7, 2.7, 2.7, 2.4]}, "highest_power_factor_over_relaxation_time_1e10_W_per_m_K2_s": {"300 K": 12, "600 K": 18, "900 K": 20}, "doping_at_that_power_factor_per_cm3": {"300 K": 3e+20, "600 K": 6e+20, "900 K": 8e+20}, "seebeck_coefficient_at_that_power_factor_microvolt_per_K": {"300 K": 171, "600 K": 185, "900 K": 191}, "gap_of_these_bands_eV": 5.63}, "structure": {"cell": {"a": 4.992, "c": 28.923}, "sites": [["Cs", "3a", 0, 0, 0], ["Zn", "6c", 0, 0, 0.1905], ["B", "3b", 0, 0, 0.5], ["O", "9e", 0.2755, 0, 0.5], ["Cl", "6c", 0, 0, 0.2687]], "relaxed_in": "r²SCAN", "starting_structure": "a calculated one from the Open Quantum Materials Database"}, "ground_state": {"method": "r²SCAN", "program": "dft", "energy_above_hull_meV_per_atom": 11, "magnetic_order": "none"}, "notes_on_the_results": {"notes": ["The bands are r²SCAN's, corrected by a fit to HSE06's own levels at 47 k-points. Near the edges the fit misses a point that is left out of it by about 5 meV, on average.", "The bands have a gap of 5.63 eV, against a gap of 4.40 eV in r²SCAN with spin–orbit coupling.", "Within 0.3 eV of their top, the valence bands have maxima at a point near k = (0.33, 0.33, 0.43) (2 valleys, in one spin–orbit branch) and at a point near k = (0.33, 0.33, 0) (2 valleys, in one spin–orbit branch). Here k is in the reciprocal axes of the conventional cell. Valleys with a barrier of under 15 meV between them count as one. Where the coupling parts the spins, a valley that is named for a point may lie beside it. Where two bands cross, the interpolation can make the crossing look like a valley.", "The sums count the calculated bands' states within 1.2 eV of the band edges, with BoltzTraP2's limit on the Fermi function's argument (fd._FD_XMAX) set to 60. For the second set, our script finds the mean squared velocity at each energy in bins of 0.005 meV, on up to eight randomly shifted k-meshes.", "BoltzTraP2 interpolated the bands from 563 k-points that symmetry leaves distinct, and misses further points near the edges by about 1 meV. The crystal's lattice planes lie up to 9.6 Å apart, so each k-point near a band edge was put on a line of 16 across the zone, at right angles to those planes. As a check, the sums were repeated with lines of half as many, and with a Fourier series that is smoother from one line to the next, each time with other random shifts. That changes the given tables of Seebeck coefficients and conductivities by 3% or less, with a coefficient's size taken as at least 86 μV/K and at most 500. The values along an axis are null wherever it conducts under 2% as well as the best, since the fit's errors of a few meV can exceed the bands' own dispersion along it.", "The values without an axis are for grains of all orientations side by side. It can conduct under 5% as well along c as it does at best, so the coefficient there is of little use."]}, "run_times": {"this_property": ["r²SCAN+SOC single point with band energies, 2 runs (9 atoms, 49 k-points): 12 s (bands at 32 k-points) and 56 s (bands at 105 k-points) on 16 vCPUs (Intel Xeon).", "r²SCAN+SOC single point with band energies, 3 runs (9 atoms, 49 k-points): from 22 s (bands at 3 k-points) to 29 s (bands at 9 k-points) on 4 vCPUs (Intel Xeon), summing to 78 s.", "Gaussian-process model of a hybrid's correction to the bands, 3 runs: 1 to 2 s each on 4 vCPUs (AMD EPYC), summing to 5 s.", "HSE06+SOC single point with band energies, 2 runs (9 atoms, 32 k-points, light settings): 2.0 min (bands at 22 k-points) and 4.5 min (bands at 17 k-points) on 16 vCPUs.", "r²SCAN+SOC single point with band energies, 3 runs (9 atoms, 49 k-points, bands at 159 k-points): 37 to 40 s each on 16 vCPUs (Intel Xeon), summing to 1.9 min.", "BoltzTraP2, band interpolation and Boltzmann transport, 3 runs (9 atoms, 20 bands): from 39 s to 53 s (both of those: 563 irreducible k-points) on 4 vCPUs, summing to 2.3 min.", "BoltzTraP2, band interpolation and search for valleys (9 atoms, 20 bands, 92 irreducible k-points): 4 s on 4 vCPUs (AMD EPYC).", "Together these used 2.8 vCPU-hours."]}}